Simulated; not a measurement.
{"material": "amorphous Ti₀.₈La₀.₂O₁.₃₈N₀.₃₅ on 4H-SiC", "family": "amorphous insulators on GaN and silicon carbide", "design": {"channel": "4H-SiC", "host": "Ti", "guest": "La", "share": 0.2, "nitrogen": 0.2}, "what": "one cell of amorphous Ti₀.₈La₀.₂O₁.₃₈N₀.₃₅", "formula": "La8Ti32N14O55", "method": "Quenched from the melt with the learned potential PET-MAD, which also gave the vibrations, and relaxed with its cell in r²SCAN (our DFT code). The gap with vibrations is from one snapshot, so its difference from the gap at rest is noisy. A gap is at Γ. It passes over one filled level for every 20 anions, and up to as many empty ones that are spread over fewer than ten atoms. The optical permittivity is from r²SCAN in VASP.", "check_against_measurements": {"summary": "Barriers for holes were compared with 18 photoemission values from three groups, mostly of simple oxides on GaN. A change of insulator within one group's values was 0.63 eV off, against 1.03 eV for predicting no change, but among the metal oxides alone it was hardly better than predicting no change. Barriers for electrons failed the same check (1.6 eV off, no better than no change), and oxynitrides, the interface's own dipole and the other properties are unchecked.", "properties": {"barrier for holes": {"bar": "missed, with an error in a change of 0.63 eV, where 0.5 was allowed and predicting no change gives 1.03", "least_change_taken_as_resolved": "0.65 eV"}}, "failed": {"barrier for electrons": "an error in a change of 1.63 eV, against a bar of 0.50 and 1.60 for predicting no change"}}, "known_limit": "Against 12 measured cases on GaN and SiC, ten of this method's conduction edges were within about 0.8 eV, as often high as low. MgO's was about 3 eV too low, and that of an oxide of Al and Ti 1.5 eV too high. So a change in the barrier for electrons between insulators was no better than predicting none.", "caveats": ["By our own rule, a cell is partly crystallised if its cations' strongest Bragg peak is over half a perfect crystal's. Glassy ones have 0.15 to 0.4 of it, and some lie between.", "The hybrid's gaps of these glasses can miss those of real films by about 2 eV either way. Silica's is 9.9 eV against a measured 8.9 (Afanas'ev and Stesmans, 2000), and MgO's barriers on GaN are 2.3 eV for holes and 0.1 for electrons, against a measured 1.2 and 2.8 (Supardan and colleagues, 2019)."], "quench_ps": 14.4, "partly_crystallised": false, "gap_ev": {"r2scan": 2.836, "hse06": 3.845, "dielectric_dependent_pbe0": 3.996, "dielectric_dependent_pbe0_with_vibrations": 3.768}, "cations": {"La": {"anions_around": 8.375, "median_bond_angstrom": 2.575}, "Ti": {"anions_around": 5.312, "median_bond_angstrom": 1.94}}, "largest_force_left_ev_angstrom": 0.053, "structure_from_learned_potential": {"lattice_angstrom": [[11.18, 0.0, 0.0], [0.0, 11.18, 0.0], [0.0, 0.0, 11.18]], "sites_fractional": [["La", 0.582, 0.6246, 0.9785], ["N", 0.0863, 0.5977, 0.5554], ["N", 0.6778, 0.4041, 0.9791], ["Ti", 0.2776, 0.7691, 0.8524], ["O", 0.838, 0.5027, 0.2772], ["N", 0.2641, 0.3327, 0.2086], ["O", 0.2674, 0.1741, 0.4557], ["O", 0.8355, 0.131, 0.6277], ["O", 0.8544, 0.0768, 0.9657], ["O", 0.1465, 0.2136, 0.9367], ["Ti", 0.8634, 0.0873, 0.4604], ["O", 0.5417, 0.7571, 0.1351], ["O", 0.7918, 0.2931, 0.1893], ["N", 0.1747, 0.3836, 0.4265], ["O", 0.3655, 0.9355, 0.5211], ["La", 0.9794, 0.6672, 0.0732], ["Ti", 0.5326, 0.0043, 0.4915], ["O", 0.1106, 0.2743, 0.6562], ["La", 0.655, 0.26, 0.5948], ["Ti", 0.8138, 0.3648, 0.8706], ["O", 0.618, 0.8635, 0.9406], ["La", 0.9848, 0.2027, 0.0799], ["Ti", 0.5112, 0.6966, 0.6979], ["Ti", 0.7639, 0.9386, 0.9885], ["Ti", 0.8448, 0.1123, 0.7967], ["O", 0.7874, 0.6609, 0.5281], ["O", 0.4451, 0.0304, 0.8768], ["O", 0.4592, 0.5492, 0.7937], ["Ti", 0.8112, 0.6485, 0.3659], ["Ti", 0.8799, 0.8925, 0.2826], ["O", 0.7704, 0.6166, 0.0808], ["O", 0.0856, 0.7274, 0.8826], ["O", 0.4235, 0.5357, 0.1262], ["Ti", 0.7887, 0.4484, 0.1047], ["Ti", 0.2621, 0.6113, 0.5737], ["O", 0.5217, 0.2834, 0.135], ["Ti", 0.5205, 0.5418, 0.4498], ["O", 0.9233, 0.9258, 0.4563], ["N", 0.9142, 0.4267, 0.0031], ["N", 0.0225, 0.3242, 0.2612], ["Ti", 0.1534, 0.4395, 0.2618], ["La", 0.1633, 0.0268, 0.5933], ["O", 0.1615, 0.9086, 0.4109], ["O", 0.2365, 0.6674, 0.7253], ["La", 0.8194, 0.8569, 0.6321], ["Ti", 0.333, 0.3301, 0.4907], ["Ti", 0.7559, 0.5676, 0.6625], ["Ti", 0.8783, 0.353, 0.3375], ["O", 0.7752, 0.2362, 0.4178], ["Ti", 0.1369, 0.2124, 0.3572], ["N", 0.4372, 0.7986, 0.8], ["O", 0.4113, 0.6937, 0.32], ["Ti", 0.4278, 0.1499, 0.7583], ["Ti", 0.3155, 0.6676, 0.1653], ["Ti", 0.1556, 0.9604, 0.1581], ["O", 0.4697, 0.2811, 0.8652], ["Ti", 0.3282, 0.8481, 0.3837], ["O", 0.7404, 0.7944, 0.3225], ["O", 0.531, 0.1518, 0.4331], ["O", 0.4344, 0.2875, 0.6397], ["O", 0.9413, 0.2526, 0.8401], ["O", 0.8867, 0.6576, 0.7315], ["N", 0.5376, 0.0669, 0.6663], ["O", 0.7355, 0.9761, 0.7932], ["O", 0.2506, 0.3979, 0.8442], ["N", 0.1721, 0.5961, 0.1817], ["O", 0.7607, 0.9269, 0.1479], ["N", 0.4445, 0.4076, 0.3829], ["O", 0.2683, 0.1242, 0.7525], ["O", 0.6227, 0.4859, 0.5664], ["O", 0.713, 0.2237, 0.8329], ["Ti", 0.105, 0.3251, 0.8048], ["N", 0.958, 0.7201, 0.3435], ["O", 0.7059, 0.0055, 0.4775], ["Ti", 0.0724, 0.4238, 0.5631], ["Ti", 0.3802, 0.4144, 0.7559], ["O", 0.0095, 0.8708, 0.1796], ["O", 0.3203, 0.7386, 0.007], ["O", 0.2928, 0.0461, 0.0664], ["O", 0.4371, 0.6537, 0.5532], ["O", 0.8883, 0.8325, 0.9491], ["O", 0.8666, 0.0639, 0.2893], ["O", 0.2346, 0.7107, 0.4385], ["O", 0.977, 0.9969, 0.7604], ["O", 0.1223, 0.1001, 0.2289], ["O", 0.6269, 0.6049, 0.3481], ["O", 0.7921, 0.4198, 0.7174], ["Ti", 0.4161, 0.3896, 0.2077], ["Ti", 0.5624, 0.9349, 0.7797], ["O", 0.0444, 0.8089, 0.6234], ["N", 0.2929, 0.4536, 0.6069], ["O", 0.28, 0.8536, 0.2102], ["N", 0.5018, 0.9145, 0.3327], ["Ti", 0.5665, 0.7655, 0.2904], ["O", 0.6609, 0.6459, 0.767], ["Ti", 0.0482, 0.6444, 0.7178], ["Ti", 0.223, 0.0696, 0.9218], ["Ti", 0.0308, 0.8948, 0.8792], ["La", 0.6638, 0.135, 0.2543], ["N", 0.088, 0.991, 1.0], ["O", 0.0465, 0.4749, 0.7478], ["O", 0.9287, 0.4102, 0.4908], ["O", 0.6, 0.8342, 0.6411], ["La", 0.4689, 0.943, 0.0745], ["O", 0.624, 0.1028, 0.0392], ["O", 0.0258, 0.1503, 0.4603], ["Ti", 0.073, 0.7678, 0.4607], ["Ti", 0.5889, 0.2553, 0.9788], ["O", 0.207, 0.916, 0.8217]]}, "structure_after_r2scan": {"lattice_angstrom": [[11.264, -0.114, 0.018], [-0.114, 11.272, -0.068], [0.018, -0.068, 11.054]], "sites_fractional": [["La", 0.5912, 0.622, 0.9808], ["N", 0.0898, 0.5922, 0.5567], ["N", 0.683, 0.4038, 0.9808], ["Ti", 0.2758, 0.7737, 0.8501], ["O", 0.8325, 0.4973, 0.2857], ["N", 0.2683, 0.3341, 0.2008], ["O", 0.2639, 0.1735, 0.4569], ["O", 0.8331, 0.1333, 0.6288], ["O", 0.8537, 0.0765, 0.9664], ["O", 0.1465, 0.2137, 0.9389], ["Ti", 0.8563, 0.0872, 0.4621], ["O", 0.5399, 0.7575, 0.1317], ["O", 0.7988, 0.2909, 0.1862], ["N", 0.179, 0.3807, 0.4285], ["O", 0.3628, 0.9394, 0.5135], ["La", 0.9821, 0.6676, 0.0785], ["Ti", 0.5242, 0.0138, 0.4814], ["O", 0.1142, 0.278, 0.6625], ["La", 0.656, 0.2604, 0.5976], ["Ti", 0.8196, 0.3657, 0.8708], ["O", 0.6149, 0.8641, 0.9373], ["La", 0.9835, 0.1979, 0.0836], ["Ti", 0.5124, 0.6979, 0.6994], ["Ti", 0.7599, 0.939, 0.9862], ["Ti", 0.846, 0.1133, 0.7975], ["O", 0.7852, 0.6601, 0.527], ["O", 0.4479, 0.0344, 0.8754], ["O", 0.4613, 0.5509, 0.7957], ["Ti", 0.8079, 0.6498, 0.3629], ["Ti", 0.8752, 0.8967, 0.2816], ["O", 0.7758, 0.6162, 0.0915], ["O", 0.0814, 0.7306, 0.8841], ["O", 0.4274, 0.5365, 0.1238], ["Ti", 0.7922, 0.4475, 0.1069], ["Ti", 0.2653, 0.6073, 0.5762], ["O", 0.5253, 0.2849, 0.1339], ["Ti", 0.5236, 0.5393, 0.4525], ["O", 0.9097, 0.9286, 0.458], ["N", 0.9179, 0.4313, 0.0055], ["N", 0.0256, 0.3222, 0.2644], ["Ti", 0.1597, 0.4346, 0.2598], ["La", 0.1595, 0.0201, 0.5924], ["O", 0.1566, 0.9006, 0.4079], ["O", 0.234, 0.6655, 0.7282], ["La", 0.8227, 0.852, 0.6385], ["Ti", 0.3365, 0.3264, 0.4886], ["Ti", 0.7561, 0.5667, 0.663], ["Ti", 0.8798, 0.352, 0.3401], ["O", 0.7755, 0.2391, 0.4184], ["Ti", 0.1306, 0.2108, 0.3642], ["N", 0.4322, 0.8033, 0.7934], ["O", 0.4081, 0.6989, 0.3159], ["Ti", 0.427, 0.1488, 0.7566], ["Ti", 0.3184, 0.6644, 0.1612], ["Ti", 0.1541, 0.9615, 0.1601], ["O", 0.4736, 0.2817, 0.864], ["Ti", 0.3238, 0.8464, 0.3792], ["O", 0.7393, 0.7944, 0.3211], ["O", 0.5226, 0.1599, 0.4259], ["O", 0.4356, 0.2881, 0.6388], ["O", 0.9425, 0.2529, 0.8414], ["O", 0.889, 0.6556, 0.7298], ["N", 0.5357, 0.0662, 0.6614], ["O", 0.733, 0.9808, 0.7926], ["O", 0.2543, 0.4, 0.8491], ["N", 0.1753, 0.5926, 0.1851], ["O", 0.7587, 0.9294, 0.148], ["N", 0.4445, 0.409, 0.3802], ["O", 0.2682, 0.1225, 0.7517], ["O", 0.6259, 0.4819, 0.5663], ["O", 0.716, 0.2251, 0.8351], ["Ti", 0.1067, 0.3288, 0.8125], ["N", 0.9557, 0.7174, 0.3409], ["O", 0.6965, 0.0187, 0.4673], ["Ti", 0.0778, 0.4198, 0.5658], ["Ti", 0.383, 0.4139, 0.7587], ["O", 0.0069, 0.8728, 0.1813], ["O", 0.3161, 0.7388, 0.005], ["O", 0.2899, 0.0445, 0.0663], ["O", 0.4405, 0.652, 0.5533], ["O", 0.882, 0.8343, 0.9439], ["O", 0.869, 0.0662, 0.2876], ["O", 0.2383, 0.7113, 0.4444], ["O", 0.9742, 0.995, 0.7583], ["O", 0.1223, 0.0998, 0.2328], ["O", 0.6207, 0.6074, 0.3455], ["O", 0.7936, 0.4209, 0.7182], ["Ti", 0.4202, 0.3903, 0.203], ["Ti", 0.5617, 0.9376, 0.7758], ["O", 0.0449, 0.807, 0.6196], ["N", 0.2978, 0.4523, 0.6079], ["O", 0.277, 0.8543, 0.2077], ["N", 0.5032, 0.918, 0.324], ["Ti", 0.5649, 0.7683, 0.289], ["O", 0.6632, 0.6465, 0.7677], ["Ti", 0.0496, 0.6404, 0.7203], ["Ti", 0.22, 0.0705, 0.9218], ["Ti", 0.0272, 0.8945, 0.8793], ["La", 0.6648, 0.1357, 0.2514], ["N", 0.0846, 0.992, 0.0016], ["O", 0.0486, 0.4772, 0.7572], ["O", 0.9356, 0.4034, 0.4943], ["O", 0.6051, 0.8311, 0.6457], ["La", 0.4657, 0.942, 0.0737], ["O", 0.6239, 0.1023, 0.0385], ["O", 0.0242, 0.1452, 0.4667], ["Ti", 0.0752, 0.7569, 0.4597], ["Ti", 0.5926, 0.254, 0.9758], ["O", 0.2034, 0.9177, 0.8197]]}, "run_times": ["r²SCAN and HSE06 on the channel's crystal in our DFT code (8 atoms): 8 s on 16 vCPUs (Intel Xeon).", "melt, quench and vibrations of the glass with PET-MAD, 6 runs (109 atoms): 1,960 to 2,066 s each on 4 vCPUs (AMD EPYC).", "r²SCAN relaxation of the glass in our DFT code, 6 runs (109 atoms): 260 to 819 s each on 16 vCPUs (AMD EPYC, Intel Xeon).", "levels of the glass in our DFT code, once with HSE06 and twice with dielectric-dependent PBE0, 6 runs (109 atoms): 395 to 1,138 s each on 16 vCPUs (AMD EPYC, Intel Xeon).", "melt and quench of the insulator on the channel with PET-MAD, 10 runs (277 atoms): 1,145 to 2,406 s each on 16 vCPUs (AMD EPYC).", "r²SCAN relaxation of the stack in our DFT code, 10 runs (373 atoms): 278 to 535 s each on 16 vCPUs (AMD EPYC, Intel Xeon)."]}